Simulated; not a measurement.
{"molecule": "RhCp(CO)(CNMe)", "what": "The cross section and rate for the ionisation of carbonyl(cyclopentadienyl)(methyl isocyanide)rhodium by electrons, with its polarisability, in the gas", "formula": "C8H8NORh", "ligands": {"Cp": "cyclopentadienyl", "CO": "carbonyl", "CNMe": "methyl isocyanide"}, "about": "Each species is calculated as one molecule in vacuum, in its lowest form found. Molecules are chosen to fill series, and some have never been made.", "series": ["The ions of MCp(CO)(CNMe), in the gas", "The ions of RhCp(CO)L (L neutral), in the gas"], "method": {"structure": "The lowest form found of the neutral, a singlet, from starts that the learned potential OrbMol-v2 proposed. It was relaxed in ωB97X-D3(BJ), in PySCF.", "cross_section": "The binary-encounter-Bethe (BEB) model of Kim and Rudd (Phys. Rev. A 50, 3954), a formula with no fitted constant, on the binding and kinetic energies of Hartree–Fock orbitals from PySCF 2.15.1. Those are in def2-TZVP. The level with the largest share (95%) of the orbital that ωB97X-D3(BJ)'s ion lacks is moved to ωB97M-V's vertical ionisation energy, as is any that lies above that, and the others keep Hartree–Fock's energies, which are often too deep. The rates depend strongly on those levels, so they're rougher than the peak. It's the total over all the ions that a collision gives, but leaves out excitation followed by autoionisation. Orbitals of like energies are listed together. Atoms beyond Ne have that basis uncontracted, and SBKJC core potentials, after Huo and Kim (Chem. Phys. Lett. 319, 576). Ionisation from those cores is left out.", "on_G₀W₀'s_levels": "The same sum, on ωB97X-D3(BJ)'s orbitals in that basis, with their binding energies from PySCF's G₀W₀ (density-fitted, by analytic continuation), and with no level moved. Each estimates a band of the photoelectron spectrum, without spin–orbit coupling, though beyond about 20 eV a real band often breaks up into satellites. Levels that DFT puts deeper than 40 eV only keep DFT's energies, and are marked so. A level's make-up is Löwdin's, in the free atoms' orbitals.", "dipole_and_polarisability": "ωB97M-V without its VV10 term, in PySCF, with all electrons in x2c-TZVPPall and diffuse functions. The polarisability is the electronic part alone, from the dipole in small static fields."}, "checks_against_measurements": ["On 1 measured peak cross section of a transition metal's compound, BEB on Hartree–Fock's levels is off by 0.30 Å² (2.0%), but that is too few to judge. BEB on G₀W₀'s levels is off by 9.7%.", "The rates, and the cross sections away from the peak, aren't checked.", "On 23 measured first photoelectron bands of transition metals' compounds (mostly closed shells), G₀W₀ is off by a mean of 0.25 eV (2.6%) and at most 0.7 eV, which passes the limit of 5% that was set beforehand. Their deeper levels aren't checked.", "On 16 measured polarisabilities (of hydrides, halides, three metallocenes and OsO4), ωB97M-V is off by a mean of 0.31 Å³ (3.6%), which passes the limit of 6% that was set beforehand, as do its trends. It had no case like this one, so this counts as unchecked."], "vertical_ionisation_energy_eV": {"ωB97M-V": 6.73, "PBE0-D3(BJ)": 6.71, "r²SCAN-D4": 6.7, "B2GP-PLYP-D3(BJ)": 6.81}, "Hartree–Fock_orbitals_[binding_eV,kinetic_eV,electrons]": [[6.9, 41.5, 2, "moved to the ionisation energy"], [9.2, 34.5, 2], [9.5, 64.5, 2], [10.4, 69.4, 2], [11.0, 65.2, 2], [11.1, 54.4, 2], [13.8, 37.0, 6], [14.2, 36.7, 4], [14.6, 35.7, 2], [15.2, 34.6, 2], [16.5, 51.4, 4], [16.8, 49.6, 2], [17.5, 45.4, 2], [17.8, 30.3, 4], [19.2, 27.1, 2], [20.0, 35.9, 4], [20.5, 44.3, 2], [21.2, 65.6, 2], [26.0, 41.2, 4], [28.3, 43.8, 2], [31.7, 38.2, 2], [35.1, 58.3, 2], [40.0, 77.1, 2], [63.9, 64.8, 6], [101.3, 43.2, 2], [306.6, 436.0, 16], [424.8, 601.6, 2], [561.0, 794.4, 2]], "BEB_cross_section_Å²": {"8 eV": 0.361, "10 eV": 1.09, "12 eV": 2.3, "15 eV": 4.45, "20 eV": 9.08, "30 eV": 16.7, "50 eV": 23.3, "70 eV": 25.0, "100 eV": 24.7, "200 eV": 20.1, "500 eV": 12.0, "1000 eV": 7.36}, "its_peak": {"eV": 79, "Å²": 25.1}, "BEB_rate_coefficient_for_Maxwellian_electrons_m³_per_s": {"kT = 2 eV": {"value": 1.4e-15, "with_the_methods'_highest_and_lowest_ionisation_energies": [1.4e-15, 1.4e-15]}, "kT = 3 eV": {"value": 7.5e-15, "with_the_methods'_highest_and_lowest_ionisation_energies": [7.4e-15, 7.6e-15]}, "kT = 5 eV": {"value": 3.8e-14, "with_the_methods'_highest_and_lowest_ionisation_energies": [3.8e-14, 3.8e-14]}, "kT = 10 eV": {"value": 1.8e-13, "with_the_methods'_highest_and_lowest_ionisation_energies": [1.8e-13, 1.8e-13]}}, "on_G₀W₀'s_levels": {"G₀W₀_levels_[binding_eV,kinetic_eV,electrons,make-up]": [[6.7, 48.4, 2, "58% C 2p, 28% Rh 4d"], [7.6, 64.9, 2, "79% Rh 4d"], [8.4, 68.5, 2, "83% Rh 4d"], [9.1, 36.0, 2, "80% C 2p"], [9.1, 66.3, 2, "69% Rh 4d"], [9.8, 50.4, 2, "47% C 2p, 45% Rh 4d"], [12.7, 39.9, 4, "45% C 2p, 31% N 2p"], [12.8, 36.2, 6, "77% C 2p"], [13.3, 37.3, 2, "68% C 2p, 23% H 1s"], [13.8, 35.6, 2, "66% C 2p, 25% H 1s"], [14.6, 51.6, 4, "55% O 2p, 32% C 2p"], [14.8, 54.2, 2, "28% C 2p, 27% Rh 4d"], [15.0, 45.5, 2, "44% C 2p"], [16.4, 29.9, 4, "50% C 2p, 22% H 1s"], [17.3, 27.8, 2, "53% C 2p, 28% H 1s"], [17.8, 37.9, 4, "46% C 2p, 25% C 2s"], [18.0, 60.9, 2, "32% O 2p, 24% C 2s"], [18.6, 44.6, 2, "31% C 2p"], [22.3, 42.1, 4, "55% C 2s, 29% C 2p"], [25.0, 45.6, 2, "40% C 2s, 37% N 2p"], [26.7, 38.8, 2, "62% C 2s, 25% C 2p"], [29.8, 58.8, 2, "49% N 2s, 25% C 2s"], [33.5, 78.2, 2, "58% O 2s"], [56.0, 65.4, 4, "98% Rh 4p", "DFT's"], [56.8, 64.8, 2, "97% Rh 4p", "DFT's"], [89.6, 43.9, 2, "95% Rh 4s", "DFT's"], [280.6, 435.5, 16, "99% C 1s", "DFT's"], [393.3, 601.1, 2, "99% N 1s", "DFT's"], [524.2, 793.7, 2, "100% O 1s", "DFT's"]], "BEB_cross_section_Å²": {"8 eV": 0.406, "10 eV": 1.66, "12 eV": 3.35, "15 eV": 6.43, "20 eV": 12.5, "30 eV": 21.2, "50 eV": 28.3, "70 eV": 29.8, "100 eV": 29.1, "200 eV": 23.4, "500 eV": 13.9, "1000 eV": 8.44}, "its_peak": {"eV": 74, "Å²": 29.9}, "BEB_rate_coefficient_for_Maxwellian_electrons_m³_per_s": {"kT = 2 eV": 2e-15, "kT = 3 eV": 1.1e-14, "kT = 5 eV": 5.2e-14, "kT = 10 eV": 2.3e-13}, "agreement": "Its first level, at 6.68 eV, is 1% below ωB97M-V's vertical ionisation energy without its spin–orbit shift. Its peak is 19% above that on Hartree–Fock's levels, and its rate at kT = 3 eV is 41% above theirs."}, "in_ωB97M-V": {"dipole_moment_D": 4.37, "mean_polarisability_Å³": 20.9}, "atoms_in_ωB97X-D3(BJ)_Å": "Rh 0.000 0.000 0.000; C 0.390 0.277 2.226; C 0.831 1.468 1.530; C -0.294 2.080 0.940; C -1.420 1.222 1.190; C -1.006 0.159 2.064; H 1.028 -0.387 2.808; H 1.854 1.843 1.504; H -0.303 3.000 0.357; H -2.445 1.418 0.874; H -1.645 -0.621 2.476; C -0.964 -0.501 -1.489; O -1.564 -0.813 -2.418; C 1.514 -0.958 -0.665; N 2.448 -1.535 -1.054; C 3.576 -2.242 -1.540; H 3.284 -2.851 -2.408; H 4.362 -1.535 -1.845; H 3.971 -2.904 -0.755", "run_times": ["ωB97X-D3(BJ) relaxations of a neutral species, with its vibrations, and its single points in four functionals and with spin–orbit coupling, and its ions at that structure, its Hartree–Fock orbitals and its dipole in small fields, in PySCF (19 atoms): 1,763 s on 16 vCPUs (AMD EPYC).", "ωB97X-D3(BJ) single points of a neutral and its cation, with the neutral's Hartree–Fock orbitals and G0W0 levels, in PySCF (19 atoms): 451 s on 16 vCPUs (AMD EPYC)."]}